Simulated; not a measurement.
{"formula": "Mn2SbAs", "space_group": "P-6m2", "property": "magnetic moments under pressure", "method": {"name": "r²SCAN, from cells of slightly less and more volume with the shape and atoms relaxed, at 0 K", "program": "dft", "known_error": "In our tests of r²SCAN on three strongly magnetic metals, the net moment's fall with pressure was within 12% of the measured one in two of them, but three times too small in YFe₂, and in 29 crystals whose d ln m/d ln V was 1 or more, another meta-GGA found no magnetic order in half, and typically differed by a factor of two in the rest."}, "notes": ["r²SCAN can give V, Cr or Mn moments that are too large, or that the real metal lacks, and may then make it far too soft. In one test, on ten metals in which a third or more of the atoms were of those elements and had at least 1 μB, three bulk moduli were 24 to 43% below the measured ones, and the rest within 18%.", "The values leave out spin–orbit coupling.", "The remaining notes are on the crystal's structure and ground state.", "r²SCAN can give a metal moments that are too large, or that the real one lacks, and can choose the wrong order.", "r²SCAN's large moments on Mn made several metals' volumes over 5% too large in our tests."], "caution": "Some of these results are doubtful; see the notes after them.", "structure": {"cell": {"a": 3.926, "c": 5.88}, "sites": [["Mn", "2g", 0, 0, 0.2648], ["Sb", "1c", "1/3", "2/3", 0], ["As", "1f", "2/3", "1/3", 0.5]], "relaxed_in": "r²SCAN", "starting_structure": "a calculated one from the Materials Project"}, "values": {"log_moment_slope_with_log_volume": 0.78, "hydrostatic_bulk_modulus_GPa": 53.0}, "ground_state": {"method": "r²SCAN", "program": "dft", "energy_above_hull_meV_per_atom": 38, "magnetic_order": "ferromagnetic"}, "notes_on_the_results": {"notes": ["With 2% less and more volume (steps of 0.02 in ln V), and the shape and atoms relaxed, in the same magnetic order, the pressure changes by +1.16 and −0.96 GPa, which is a bulk modulus of 53.0 GPa. Each 1% of volume changes a by 0.24% and c by 0.52%.", "The integral of the spin density's size, which is 2.15 μB per atom, changes by −1.54% when squeezed and by +1.59% when stretched, so d ln m/d ln V is 0.78. The net moment changes by −0.121 and +0.134 μB per formula unit.", "Its elastic constants give a hydrostatic bulk modulus of 56.1 GPa instead, so the modulus and any slopes are rough."]}, "run_times": {"this_property": ["r²SCAN relaxation in a fixed cell, 7 runs (4 atoms, 3,468 k-points, spin-polarised): from 15 s (3 steps) to 46 s (1 step) on 16 vCPUs, summing to 3.7 min."]}}